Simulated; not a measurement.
{"material": "amorphous SiO₂/largely crystalline HfO₂ with an oxide layer of 75% Lu and 25% Gd", "family": "dipole layers between amorphous silica and largely crystalline hafnia", "design": {"dopant": "Lu", "codopant": "Gd", "share": 25}, "added_cations_1e14_per_cm2": {"Gd": 1.81, "Lu": 5.44}, "method": "Learned potentials made this structure. NEP89 quenched the two films, and PET-MAD relaxed them, and then, with every mass set to 25 u, melted the middle of the stack at 5000 K, held it at 3200 K for 4.5 ps, cooled it to 1400 K in 9 ps and then to 100 K, and relaxed it. r²SCAN in VASP at 420 eV (PAW, Γ point, dipole correction) then relaxed it for up to 12 steps, towards 0.12 eV/Å. Atoms tagged 0 stayed where the potentials put them, and those tagged 2 moved as one body. A threshold shift is the vacuum step of a blank, which is the same stack with a layer of HfO₂, less this stack's. The learned potential is poor for open 4f shells, so it melted Y in place of Gd, and only the DFT relaxation tells the two apart. There Gd is trivalent, with its 4f electrons held in the core, so their levels are left out of the gap. Our DFT code has no PAW file of Eu, Gd or Yb with 4f in the core, so VASP calculated these cells. The undoped ones are our DFT code's.", "check_against_measurements": "This method missed its check: for six elements, differences between mean shifts were 0.32 V off, where 0.25 was allowed and predicting no change gives 0.44. That supports a large change's direction, and not its size. The other quantities are unchecked. Measured with Gd alone, in other stacks: about −0.35 V from a cap of unknown dose, though +0.11 V without the gate's silicon overlayer (Caraveo-Frescas et al., Applied Physics Letters, 2012). No measured shift was compared for Lu.", "limits": "There is no silicon channel, gate metal or fixed charge, and the layer was put at the interface by hand. The potentials have no explicit long-range electrostatics. PET-MAD's energies favour large dipoles more than r²SCAN's do, so it probably exaggerates differences between layers. The slab's free faces can set its gap. The melt's height is fixed by an assumed volume for each oxide, which the added thickness mostly repeats.", "note": "This is one small glass. Its step scatters from glass to glass by 0.6 to 1.2 V, depending on the layer, so only the mean of many is a prediction. A state's shares are of its weight inside VASP's PAW spheres, and another division would give other shares.", "zero_of_the_shifts": "The blank only adds HfO₂ to HfO₂, which should shift nothing, yet its vacuum step lies 0.26 ± 0.05 V from that of the stack with no layer, for an unknown cause. So the zero of these shifts is unsure by about that much, and those from the blank were mostly more negative than the measured ones.", "threshold_shift_of_all_cells_V": {"mean": -0.373, "standard_error": 0.072, "cells": 128, "mean_from_the_stack_with_no_layer": -0.108}, "r2SCAN": {"vacuum_step_hafnia_less_silica_eV": -1.827, "slab_gap_eV": 4.041, "highest_filled_state_shares": {"Si": 0.01, "O": 0.97, "Hf": 0.0, "Lu": 0.01, "Gd": 0.01}, "lowest_empty_state_shares": {"Si": 0.01, "O": 0.14, "Hf": 0.79, "Lu": 0.06, "Gd": 0.0}, "threshold_shift_V": -0.014, "largest_force_left_eV_per_angstrom": 0.83, "dopants": {"Gd": {"effective_coordination_number": 5.01, "oxygen_bond_angstrom": 2.281, "share_of_its_oxygens_on_Si": 0.55, "share_of_its_oxygens_on_Hf": 0.55}, "Lu": {"effective_coordination_number": 4.95, "oxygen_bond_angstrom": 2.186, "share_of_its_oxygens_on_Si": 0.55, "share_of_its_oxygens_on_Hf": 0.5}}, "Si_O_Si_bridges": 40, "oxygens_on_one_Si": 16, "O_O_bonds": 0}, "structure_from_the_learned_potentials": {"cell_angstrom": [10.5, 10.5, 29.0], "elements": "Si O O O O Si Si O O O Si O Si O O Si Si O Si Si O O O O O O O Si O O Si O O O O O O O Si O Si Si O O Si O Si O O O O Si O O O O Si O O O Si O O Si O O Si O O Si Si Si O O O O Hf O O Hf Hf O O O O O Hf O O O O O Hf O O O Hf O O O O O O Hf O O Hf Hf Hf O O O O O Hf O O Hf Hf Hf O O Hf O O Hf O O O O Hf Hf O O Hf O Hf O Hf Hf O Hf Hf O O O O O O O O O Lu O Lu O Lu Gd O Lu Lu Gd O Lu", "tags": "11111010010010001101010101001101001111001001101010010010000111100101101111211121121112111212112221221111212212122111111222222121212211222212222211111111111111111111", "positions_angstrom": [[3.918, 8.0, 13.772], [5.729, 6.304, 11.475], [1.576, 8.034, 11.229], [9.833, 4.905, 12.756], [4.301, 9.524, 14.17], [1.683, 9.349, 5.895], [9.092, 7.059, 9.521], [3.358, 4.165, 8.49], [4.925, 0.256, 5.652], [8.243, 8.416, 9.886], [9.61, 0.079, 6.079], [5.833, 0.377, 8.119], [1.011, 1.24, 13.002], [0.012, 7.313, 8.771], [5.95, 8.423, 5.323], [5.747, 9.278, 8.389], [7.901, 2.023, 9.972], [10.151, 0.637, 13.679], [7.364, 8.308, 6.167], [4.878, 2.36, 10.77], [2.105, 6.207, 7.738], [10.28, 7.485, 14.028], [8.967, 1.576, 5.901], [4.838, 6.998, 14.743], [4.511, 8.769, 7.444], [5.414, 8.679, 9.899], [7.072, 8.589, 7.75], [4.584, 9.181, 5.849], [9.935, 9.415, 11.536], [2.194, 1.7, 14.017], [1.116, 0.447, 8.2], [4.707, 3.949, 10.939], [8.209, 4.13, 6.591], [3.106, 8.949, 5.172], [7.654, 0.666, 14.769], [3.379, 5.148, 12.747], [8.126, 0.505, 10.507], [7.469, 9.11, 12.363], [8.014, 2.541, 6.823], [8.266, 6.064, 8.491], [9.084, 1.471, 14.552], [0.682, 6.831, 7.366], [0.907, 7.991, 6.288], [0.475, 2.583, 12.229], [8.401, 9.52, 11.068], [1.533, 2.036, 8.185], [9.532, 3.377, 12.351], [8.243, 2.182, 8.395], [1.584, 5.119, 10.149], [2.145, 10.183, 7.207], [6.48, 2.259, 6.415], [1.003, 9.498, 11.077], [10.131, 0.107, 7.636], [10.202, 5.732, 6.71], [8.702, 3.057, 10.957], [7.892, 6.78, 5.998], [8.597, 5.654, 6.942], [3.987, 2.076, 7.225], [8.492, 9.428, 5.759], [9.431, 6.506, 10.987], [4.885, 5.025, 12.116], [3.775, 6.551, 9.774], [6.314, 2.218, 10.085], [5.31, 1.259, 6.856], [0.48, 10.253, 5.201], [3.656, 1.893, 9.806], [3.064, 2.584, 8.423], [1.173, 10.264, 9.653], [4.115, 8.014, 12.146], [2.675, 5.5, 9.058], [4.731, 7.433, 10.736], [0.99, 8.169, 14.919], [8.784, 5.581, 17.893], [3.855, 0.088, 20.176], [1.955, 9.262, 22.015], [9.818, 1.849, 15.947], [7.49, 4.043, 18.344], [5.665, 0.16, 18.042], [8.953, 9.262, 22.013], [0.406, 3.169, 17.079], [9.506, 6.254, 16.117], [3.705, 8.936, 23.827], [6.533, 8.139, 16.904], [7.173, 0.039, 20.179], [10.401, 0.054, 19.895], [1.95, 1.29, 21.813], [4.676, 7.399, 16.794], [2.35, 7.629, 14.167], [3.754, 5.413, 20.157], [5.454, 4.011, 22.013], [0.532, 7.551, 16.398], [8.955, 4.014, 22.017], [5.532, 6.389, 19.715], [4.299, 4.199, 15.671], [3.704, 1.243, 23.767], [0.203, 6.496, 23.778], [3.706, 10.375, 22.297], [9.09, 8.151, 18.398], [7.204, 6.494, 23.773], [1.955, 4.014, 22.012], [7.105, 2.517, 19.556], [7.311, 5.229, 20.112], [9.418, 2.915, 18.527], [5.416, 1.336, 19.691], [0.207, 3.684, 23.826], [7.106, 7.733, 19.92], [5.454, 7.79, 23.403], [0.203, 10.377, 22.298], [3.5, 4.003, 17.48], [7.203, 3.684, 23.828], [0.142, 5.732, 20.121], [0.203, 8.938, 23.826], [8.952, 1.29, 21.816], [1.703, 8.108, 19.028], [3.16, 9.427, 18.729], [4.705, 8.003, 18.915], [4.651, 2.752, 18.51], [8.88, 6.654, 19.704], [7.167, 9.161, 18.469], [8.953, 7.79, 23.404], [8.955, 6.542, 21.819], [3.705, 6.494, 23.775], [5.453, 2.539, 23.403], [5.452, 1.289, 21.817], [0.204, 1.244, 23.77], [1.998, 6.12, 19.4], [7.202, 8.936, 23.828], [2.291, 2.606, 16.571], [5.452, 6.537, 21.82], [3.644, 9.037, 16.75], [8.954, 2.539, 23.402], [1.953, 7.791, 23.407], [1.626, 4.344, 18.364], [3.26, 6.112, 17.604], [0.204, 5.129, 22.304], [5.455, 9.261, 22.011], [3.705, 5.128, 22.302], [7.205, 1.243, 23.774], [8.871, 1.252, 19.653], [7.204, 5.126, 22.301], [1.953, 6.542, 21.822], [1.954, 2.539, 23.399], [7.205, 10.377, 22.3], [3.704, 3.685, 23.827], [5.859, 5.456, 17.863], [7.982, 6.192, 14.831], [1.115, 9.706, 15.339], [10.497, 4.646, 15.878], [5.763, 4.332, 13.314], [1.668, 0.069, 12.121], [1.99, 0.204, 17.78], [8.449, 0.199, 17.87], [5.921, 0.138, 13.395], [8.667, 2.746, 13.609], [6.231, 4.998, 15.239], [7.095, 3.401, 16.492], [3.892, 3.019, 13.94], [0.102, 9.601, 17.764], [4.939, 1.411, 15.087], [2.864, 0.406, 15.747], [8.589, 6.944, 12.858], [1.244, 6.054, 11.957], [4.883, 1.64, 12.246], [6.546, 1.351, 16.466]]}, "structure_after_r2SCAN": {"cell_angstrom": [10.5, 10.5, 29.0], "elements": "Si O O O O Si Si O O O Si O Si O O Si Si O Si Si O O O O O O O Si O O Si O O O O O O O Si O Si Si O O Si O Si O O O O Si O O O O Si O O O Si O O Si O O Si O O Si Si Si O O O O Hf O O Hf Hf O O O O O Hf O O O O O Hf O O O Hf O O O O O O Hf O O Hf Hf Hf O O O O O Hf O O Hf Hf Hf O O Hf O O Hf O O O O Hf Hf O O Hf O Hf O Hf Hf O Hf Hf O O O O O O O O O Lu O Lu O Lu Gd O Lu Lu Gd O Lu", "tags": "11111010010010001101010101001101001111001001101010010010000111100101101111211121121112111212112221221111212212122111111222222121212211222212222211111111111111111111", "positions_angstrom": [[3.939, 8.065, 13.661], [5.744, 6.328, 11.411], [1.553, 8.04, 11.205], [10.044, 4.948, 12.678], [4.3, 9.604, 14.02], [1.683, 9.349, 5.895], [9.077, 7.09, 9.494], [3.358, 4.165, 8.49], [4.925, 0.256, 5.652], [8.28, 8.494, 9.836], [9.61, 0.079, 6.079], [5.833, 0.377, 8.119], [1.068, 1.272, 12.893], [0.012, 7.313, 8.771], [5.95, 8.423, 5.323], [5.747, 9.278, 8.389], [7.891, 2.123, 9.96], [10.197, 0.684, 13.572], [7.364, 8.308, 6.167], [4.871, 2.416, 10.733], [2.105, 6.207, 7.738], [10.334, 7.534, 13.953], [8.967, 1.576, 5.901], [4.899, 7.093, 14.613], [4.511, 8.769, 7.444], [5.429, 8.686, 9.887], [7.072, 8.589, 7.75], [4.584, 9.181, 5.849], [9.916, 9.459, 11.513], [2.266, 1.762, 13.874], [1.116, 0.447, 8.2], [4.575, 3.981, 10.955], [8.209, 4.13, 6.591], [3.106, 8.949, 5.172], [7.689, 0.766, 14.62], [3.43, 5.22, 12.794], [8.054, 0.608, 10.547], [7.439, 9.194, 12.289], [8.014, 2.541, 6.823], [8.266, 6.064, 8.491], [9.137, 1.536, 14.426], [0.682, 6.831, 7.366], [0.907, 7.991, 6.288], [0.534, 2.58, 12.064], [8.396, 9.61, 11.003], [1.533, 2.036, 8.185], [9.634, 3.455, 12.244], [8.243, 2.182, 8.395], [1.574, 5.107, 10.137], [2.145, 10.183, 7.207], [6.48, 2.259, 6.415], [0.996, 9.5, 11.05], [10.131, 0.107, 7.636], [10.202, 5.732, 6.71], [8.745, 3.156, 10.886], [7.892, 6.78, 5.998], [8.597, 5.654, 6.942], [3.987, 2.076, 7.225], [8.492, 9.428, 5.759], [9.361, 6.517, 10.954], [4.896, 5.076, 12.084], [3.766, 6.551, 9.749], [6.319, 2.395, 10.059], [5.31, 1.259, 6.856], [0.48, 10.253, 5.201], [3.67, 1.878, 9.791], [3.064, 2.584, 8.423], [1.167, 10.264, 9.64], [4.093, 8.018, 12.058], [2.675, 5.5, 9.058], [4.728, 7.436, 10.677], [1.055, 8.246, 14.825], [8.89, 5.839, 17.608], [3.877, 0.226, 19.924], [1.974, 9.41, 21.712], [9.869, 1.846, 15.853], [7.655, 4.25, 18.071], [5.608, 0.365, 17.828], [8.973, 9.41, 21.711], [0.501, 3.238, 16.882], [9.655, 6.257, 15.782], [3.725, 9.084, 23.525], [6.557, 8.451, 16.641], [7.173, 0.231, 19.931], [10.405, 0.304, 19.561], [1.97, 1.437, 21.511], [4.785, 7.536, 16.61], [2.393, 7.664, 14.079], [3.776, 5.569, 19.888], [5.474, 4.158, 21.711], [0.572, 7.624, 16.293], [8.974, 4.162, 21.714], [5.573, 6.507, 19.444], [4.384, 4.287, 15.542], [3.723, 1.391, 23.465], [0.222, 6.643, 23.475], [3.725, 10.523, 21.994], [9.072, 8.459, 18.275], [7.224, 6.642, 23.47], [1.975, 4.162, 21.709], [7.074, 2.652, 19.09], [7.357, 5.372, 19.824], [9.469, 3.127, 18.321], [5.365, 1.537, 19.442], [0.226, 3.832, 23.524], [7.116, 7.845, 19.674], [5.473, 7.938, 23.101], [0.223, 10.525, 21.995], [3.491, 4.175, 17.29], [7.222, 3.832, 23.526], [0.159, 5.901, 19.854], [0.223, 9.086, 23.524], [8.971, 1.438, 21.514], [1.76, 8.269, 18.829], [3.205, 9.556, 18.481], [4.804, 8.174, 18.692], [4.54, 2.996, 18.435], [8.924, 6.872, 19.429], [7.128, 9.335, 18.291], [8.973, 7.938, 23.101], [8.975, 6.689, 21.517], [3.725, 6.642, 23.473], [5.473, 2.686, 23.1], [5.471, 1.437, 21.514], [0.223, 1.392, 23.467], [2.004, 6.289, 19.155], [7.222, 9.083, 23.525], [2.375, 2.731, 16.356], [5.471, 6.685, 21.517], [3.667, 9.115, 16.547], [8.974, 2.687, 23.1], [1.973, 7.939, 23.104], [1.604, 4.513, 18.106], [3.315, 6.272, 17.409], [0.224, 5.277, 22.002], [5.475, 9.408, 21.709], [3.724, 5.276, 21.999], [7.224, 1.391, 23.471], [8.839, 1.45, 19.386], [7.224, 5.274, 21.999], [1.972, 6.689, 21.52], [1.974, 2.687, 23.097], [7.225, 10.525, 21.997], [3.723, 3.833, 23.524], [5.971, 5.71, 17.541], [8.008, 6.274, 14.65], [1.184, 9.795, 15.181], [10.612, 4.633, 15.603], [5.814, 4.365, 13.235], [1.702, 0.047, 12.081], [2.071, 0.358, 17.547], [8.351, 0.433, 17.623], [5.932, 0.232, 13.324], [8.775, 2.845, 13.521], [6.272, 5.118, 15.108], [7.172, 3.55, 16.283], [3.958, 3.082, 13.879], [0.089, 9.84, 17.464], [5.003, 1.46, 14.965], [2.974, 0.456, 15.551], [8.63, 7.062, 12.765], [1.371, 6.045, 12.011], [4.918, 1.681, 12.196], [6.661, 1.494, 16.335]]}, "run_times": ["melt and quench of 2 cells with the learned potential PET-MAD, 64 runs (164 atoms): 4,223 to 5,994 s each on 4 vCPUs (AMD EPYC).", "r²SCAN relaxation in VASP, 128 runs (164 atoms): 2,207 to 19,687 s each on 16 vCPUs (AMD EPYC, Intel Xeon).", "HSE06 single point in VASP, 4 runs (164 atoms): 1,446 to 2,193 s each on 16 vCPUs (AMD EPYC)."]}